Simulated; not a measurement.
{"formula": "Hf2TiN", "space_group": "Immm", "property": "Raman spectrum", "method": {"name": "harmonic modes at Γ, from force constants by perturbation theory in r²SCAN", "program": "The DFT code, with our own scripts for the modes and their symmetries", "known_error": "In our tests on 8 metals, half of 23 measured Raman lines were met within 2.1%, but three were 13 to 15% off."}, "notes": ["The lines' areas aren't calculated.", "The k-points can move a metal's low modes far: in our tests a denser mesh raised one by half in one metal, and made a large imaginary one real in another.", "The values leave out spin–orbit coupling."], "caution": "Some of these results are doubtful; see the notes after them.", "structure": {"cell": {"a": 3.268, "b": 4.086, "c": 9.719}, "sites": [["Hf", "4i", 0, 0, 0.3443], ["Ti", "2a", 0, 0, 0], ["N", "2d", 0.5, 0, 0.5]], "relaxed_in": "r²SCAN", "starting_structure": "a calculated one from the Alexandria database"}, "values": {"lines_allowed_by_symmetry": 3, "strongest_line_cm-1": null, "strongest_line_percent_of_area": null, "strongest_line_efficiency_1e-9_per_cm_per_sr": null, "total_efficiency_1e-9_per_cm_per_sr": null, "lines": [{"frequency_cm-1": 130, "symmetry": "B2g", "kinetic_energy_and_motion": "Hf 100%"}, {"frequency_cm-1": 140, "symmetry": "B3g", "kinetic_energy_and_motion": "Hf 100%"}, {"frequency_cm-1": 185, "symmetry": "Ag", "kinetic_energy_and_motion": "Hf 100%"}], "optical_modes_by_where_symmetry_allows_them": {"Raman": "Ag + B2g + B3g", "infrared": "2B1u + 2B2u + 2B3u"}}, "ground_state": {"method": "r²SCAN", "program": "dft", "energy_above_hull_meV_per_atom": 60, "magnetic_order": "none"}, "notes_on_the_results": {"notes": ["In r²SCAN the crystal has no gap, so any laser would be in resonance.", "A separate calculation of its harmonic spectrum, by frozen waves, found no imaginary mode at its own wavevectors."]}, "run_times": {"this_property": ["r²SCAN DFPT Γ-point phonons with their ground state (4 atoms, 3,087 k-points): 22 min on 16 vCPUs (Intel Xeon)."]}}